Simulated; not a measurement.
{"formula": "CsSnI3", "space_group": "Pnma", "property": "a U for most anions' p and metals' d shells, and the gap", "method": {"name": "ACBN0, starting from the crystal as relaxed in r²SCAN+rVV10", "program": "Octopus 16.4; Quantum ESPRESSO 7.5", "run_in": "PBEsol+U by ACBN0", "as_run": ["Octopus calculated a U, less its J, for each shell below, from its own orbitals and occupations by ACBN0, self-consistently in PBEsol, without spin or spin–orbit coupling and with no atom moved."], "by_quantity": ["band gap: PBEsol with ACBN0's U's"], "in_general": "ACBN0 gives most anions' p shells and most metals' filled or filling d shells a U, from their Hartree–Fock energy, self-consistently in PBEsol without spin–orbit coupling. Its orbitals aren't orthogonalised, which can change gaps by 1 eV. A magnet starts from its ground state's order, and its orbitals' states aren't searched. On 67 crystals, four magnetic, our tests missed measured gaps by 0.5 eV on average, and by up to 2.4. Octopus calculates the U's and the bands, and Quantum ESPRESSO checks the gap with the same U's. Our own scripts read the gaps from them.", "caveats": ["Two forms have this group. This is the yellow one, and the black perovskite is calculated apart."]}, "notes": ["Octopus calculated a U, less its J, for each shell below, from its own orbitals and occupations by ACBN0, self-consistently in PBEsol, without spin or spin–orbit coupling and with no atom moved.", "The band edges were sought on the k-mesh, and at the ground state's own edges and nearest valleys."], "values": {"band_gap_by_ACBN0_in_eV": 2.67, "mean_U_of_the_most_electronegative_anion's_p_shell_by_ACBN0_in_eV": 3.9}, "structure": {"cell": {"a": 10.393, "b": 4.711, "c": 17.707}, "sites": [["Cs", "4c", 0.0856, 0.25, 0.1694], ["Sn", "4c", 0.3442, 0.25, 0.9383], ["I", "4c", 0.204, 0.25, 0.791], ["I", "4c", 0.3349, 0.25, 0.4993], ["I", "4c", 0.4678, 0.25, 0.1183]], "relaxed_in": "r²SCAN+rVV10", "starting_structure": "a measured one from the Crystallography Open Database"}, "notes_on_the_results": {"notes": ["Hubbard U: Sn 4d 17.18, I1 5p 3.90, I2 5p 3.94 and I3 5p 3.98 eV. No other shell gets one. A state counts towards a U by its share on that shell, so the U is smaller, often by half, where the shell's band mixes with another.", "Band gap: those U's give 2.67 eV (Quantum ESPRESSO, which checks it, gives 2.67 eV). It is indirect, and the least direct one is 2.76 eV. In plain PBEsol, on the same structure, the gap is 1.98 eV."]}, "run_times": {"this_calculation": ["Octopus, PBEsol ACBN0 self-consistent DFT+U ground state with a second run without U (20 atoms, 16 k-points, 28×62×104 real-space grid): 2.3 h on 32 vCPUs (Intel Xeon)."]}}